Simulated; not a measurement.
{"formula": "Sr3Ir4Sn13", "space_group": "Pm-3n", "property": "Mössbauer parameters", "of": {"nucleus": "119Sn"}, "method": {"name": "r²SCAN", "program": "dft", "known_error": "In our tests its isomer shifts missed 27 measured ones by 0.12 mm/s on average, and its splittings were typically a quarter off, and too large for tin(II)."}, "notes": ["The parameters are for atoms at rest. Velocities are for the γ ray of 23.87 keV. The splitting has the sign of eQVzz, for the excited level's tabulated quadrupole moment Q of −132 mb (Stone, IAEA, INDC(NDS)-0833, 2021). A site's number counts its element's sites in the structure's order.", "The isomer shift is against CaSnO₃ or SnO₂, from the density at the nucleus by a straight line that is fitted to the measured shifts of 27 sites. How well it ranks similar crystals hasn't been tested.", "Spin–orbit coupling is left out, which can move the gradients at and beside Ir and Sn. In our tests it moved some heavy elements' by next to nothing, and Bi's in Bi₂Se₃ by over half."], "structure": {"cell": {"a": 9.872}, "sites": [["Sr", "6c", 0.25, 0, 0.5], ["Ir", "8e", 0.25, 0.25, 0.25], ["Sn", "2a", 0, 0, 0], ["Sn", "24k", 0, 0.1524, 0.2989]], "relaxed_in": "r²SCAN", "starting_structure": "a calculated one from the Materials Project"}, "values": {"sites": {"Sn1": {"isomer_shift_mm_per_s": 2.57, "quadrupole_splitting_mm_per_s": 0}, "Sn2": {"isomer_shift_mm_per_s": 2.12, "quadrupole_splitting_mm_per_s": -2.17, "Vzz_1e21_V_per_m2": 24.6, "asymmetry": 0.63, "Vzz_axis": "at 89° to its shortest bond (to Ir)"}}, "mean_isomer_shift_mm_per_s": 2.16}, "ground_state": {"method": "r²SCAN", "program": "dft", "energy_above_hull_meV_per_atom": 0, "magnetic_order": "none"}, "notes_on_the_results": {"notes": ["By Löwdin's projections, Sn1's valence shell holds 1.62 s and 2.42 p electrons; Sn2's valence shell holds 1.44 s and 2.55 p electrons, of which the p orbital along the axis of Vzz holds 0.70 electrons, and the two across it 0.93 each on average. These counts move charge from anions to cations, so they compare only between sites with like neighbours, and to about 0.03 electron. In our tests such counts followed large changes of a gradient, but not always those of about 10%. In a few test crystals an s electron was worth about +3.6 mm/s of shift, and a p electron −0.4."]}, "run_times": {"this_property": ["r²SCAN single point with electric field gradients, 2 runs (40 atoms): 20 s (54 k-points) and 23 s (108 k-points) on 16 vCPUs (AMD EPYC).", "r²SCAN single point (40 atoms, 5×5×5 k-mesh): 43 s on 16 vCPUs (AMD EPYC).", "Together these used 23 vCPU-minutes."]}}